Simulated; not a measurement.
{"formula": "TeO2", "space_group": "P2_12_12_1", "property": "core-level shift in X-ray photoemission", "of": {"line": "O 1s", "reference": "IrO₂, in space group 136"}, "method": {"name": "r²SCAN without spin–orbit coupling, with a core electron taken out of one atom in a supercell of 48 atoms, and the valence electrons relaxed (ΔSCF). Our own script subtracts the reference crystal's result", "program": "VASP 6.6.1, with our DFT code and pydefect 0.10.1 for a charged supercell's images", "known_error": "In our tests on 16 lines of oxides with a gap, 11 shifts were 0.4 to 1.5 eV above the measured ones, by 1.1 on average, and the others, which were Ti's and those of the narrow-gap Bi₂O₂Se, were up to 0.8 below them."}, "notes": ["The hole leaves the supercell charged. The screening part includes a correction of +0.50 eV for its periodic images, with the electrons' permittivity of 4.4 to 4.9 that our DFT code gives in r²SCAN.", "Counted from the valence band's top, as the known error's measurements of such crystals are too, a shift tells as much of that top as of the atom's charge. Counted from the Fermi level, as most spectra are, the line would lie higher by up to that top's real distance from the conduction band. The top is r²SCAN's, whose error differs between kinds of state, so a small shift between two crystals with unlike tops may be the functional's.", "The sites of O are numbered as the structure lists them, and a value without a site is the mean over its atoms.", "A positive shift is a higher binding energy than the reference's. The initial-state part is from the level's depth in the ground state, and the screening part is positive where the hole is screened less well than in the reference. Satellites, vibrations and surfaces are left out.", "The level's depth is from the crystal's own cell, and the screening part from two runs of the supercell with the same settings, with the hole and without. There the hole's atom is a species of its own, and the others may have softer PAW files.", "The reference was calculated at its measured structure.", "The remaining notes are on the crystal's structure and ground state.", "The gap in r²SCAN is typically 20 to 30% too narrow, by our tests.", "With spin–orbit coupling a gap in r²SCAN is usually too narrow, so it needn't be nearer the real one than the gap without."], "structure": {"cell": {"a": 4.433, "b": 4.882, "c": 8.785}, "sites": [["Te", "4a", 0.1184, 0.0321, 0.3975], ["O", "4a", 0.1712, 0.2464, 0.2246], ["O", "4a", 0.2252, 0.3572, 0.5397]], "relaxed_in": "r²SCAN", "starting_structure": "a measured one from the Crystallography Open Database"}, "values": {"binding_energy_from_the_valence_band_top_eV": 528.71, "binding_energy_shift_eV": -1.29, "initial_state_part_eV": -2.61, "screening_part_eV": 1.32, "binding_energy_from_the_valence_band_top_by_site_eV": {"O1": 528.62, "O2": 528.81}, "binding_energy_shift_by_site_eV": {"O1": -1.38, "O2": -1.19}, "initial_state_part_by_site_eV": {"O1": -2.73, "O2": -2.49}, "screening_part_by_site_eV": {"O1": 1.35, "O2": 1.3}, "counted_from": "the valence band's top", "reference_counted_from": "the Fermi level"}, "ground_state": {"method": "r²SCAN", "program": "our DFT code", "energy_above_hull_meV_per_atom": 0, "magnetic_order": "none"}, "run_times": {"this_property": ["Our DFT code, r²SCAN DFPT permittivity and Born charges with their ground state (12 atoms, 48 k-points, further k-points of its own for the field's response): 16 s on 16 vCPUs (AMD EPYC).", "pydefect, image-charge correction: 4 s on 4 vCPUs (AMD EPYC).", "Its runs, timed or not, include those on its reference."]}}